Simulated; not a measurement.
{"formula": "CaSn2N2", "space_group": "R-3m", "property": "orbital make-up of the electronic states", "method": {"name": "r²SCAN+rVV10, with Löwdin's projections of the states", "program": "our DFT code", "known_error": "In our tests on 61 crystals, our DFT code and VASP agreed within 0.05 eV on a centre and 1 point on a share nine times in ten, but another choice of orbitals often changes a share by 10 to 60% of itself, and typically moves a centre by 0.1 eV, or by 0.3 for an early metal's d and 0.7 for a metal's p."}, "notes": ["Our DFT code projects the states on free atoms' orbitals, made orthogonal by Löwdin's method, and our own script averages over energy, so counts and shares are approximate.", "A shell's centre is the mean energy of the middle 80% of its filled states, over all its element's atoms, and its marks are the means around their 10% and 90% points. Its count includes its share of the bonds, so a formally empty shell has one too.", "What a shell has below the lowest energy that is counted, as in the 2s bands of N, O and F, is left out, so its count can be short.", "Energies are from the valence-band top, and states are counted down to −12 eV, or −17 for Sn 5s. A shell may have gaps between its marks, so its centre is a mean and needn't be a level. Weight in a distant band can pull a mark far out, and the centre too.", "The shares of the highest filled and the lowest empty state are means over any states that are degenerate with them. Those within 0.3 eV can differ, since a flatter band nearby can outweigh that state.", "The rest of the states lies in shells that aren't named, such as most elements' outer s, or in no orbital, as between the atoms. Most metals' empty p shells aren't projected on, so their neighbours' counts and shares take in part of that weight.", "The empty d shell of Ca is projected on for the shares, and not for the counts.", "The d shell of Ca is wide enough to take in part of the neighbours' states, so its weight in the filled states can be too high.", "These states are calculated without spin–orbit coupling, which would split Sn 5p.", "The remaining notes are on the crystal's structure and ground state.", "The gap in r²SCAN+rVV10 is typically 20 to 30% too narrow, by our tests."], "values": {"filled_shells": {"Sn 5s": {"electrons_per_atom": 1.6, "centre_eV": -5.22, "lower_mark_eV": -10.0, "upper_mark_eV": -0.4}, "Sn 5p": {"electrons_per_atom": 1.6, "centre_eV": -2.67, "lower_mark_eV": -5.8, "upper_mark_eV": -0.5}, "N 2p": {"electrons_per_atom": 4.4, "centre_eV": -2.9, "lower_mark_eV": -6.2, "upper_mark_eV": -0.8}}, "shares_within_0.3_eV_of_the_valence_band_top_percent": {"N 2p": 45, "Sn 5s": 27, "Sn 5p": 21, "Ca 3d": 5, "the rest": 3}, "shares_within_0.3_eV_of_the_conduction_band_bottom_percent": {"Sn 5p": 51, "N 2p": 28, "Ca 3d": 4, "Sn 5s": 1, "the rest": 16}, "shares_of_the_highest_filled_state_percent": {"N 2p": 70, "Sn 5s": 17, "Sn 5p": 9, "the rest": 3}, "shares_of_the_lowest_empty_state_percent": {"Sn 5p": 53, "N 2p": 31, "the rest": 16}}, "structure": {"cell": {"a": 3.344, "c": 28.279}, "sites": [["Ca", "3a", 0, 0, 0], ["Sn", "6c", 0, 0, 0.2356], ["N", "6c", 0, 0, 0.3873]], "relaxed_in": "r²SCAN+rVV10", "starting_structure": "a calculated one from the Alexandria database"}, "ground_state": {"method": "r²SCAN+rVV10", "program": "our DFT code", "energy_above_hull_meV_per_atom": 98, "magnetic_order": "none"}, "run_times": {"this_property": ["Our DFT code, r²SCAN+rVV10 single point with density of states, 2 runs (5 atoms, 9×9×9 k-mesh, 19×19×19 k-mesh for the density of states): 13 to 14 s each on 16 vCPUs (AMD EPYC).", "Of these, the runs added for the analysis of the shells (methods run: r²SCAN+rVV10) used 3.5 vCPU-minutes.", "Of these, the runs added for the analysis of the band edges (methods run: r²SCAN+rVV10) used 3.7 vCPU-minutes.", "A calculation may also rest on runs that weren't added for it."]}}